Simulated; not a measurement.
{"formula": "HfCo5B2", "space_group": "Immm", "property": "optical response and colour of a metal", "method": {"name": "r²SCAN", "program": "dft", "known_error": "In our tests on 21 metals, its reflectance near 633 nm missed the measured one by 4 percentage points in the median, but by 19 to 28 in copper, TiN and AuAl₂, and in an earlier test by 38 in VN."}, "notes": ["The spectrum is that of independent particles, without local fields or spin–orbit coupling. The free electrons' damping isn't calculated, but taken as 0.1 eV. The transitions between bands are smeared by 0.1 eV, and their lifetimes, which would smooth peaks and dips, are left out.", "A reflectance is a flat surface's at normal incidence, and the colour is that of its mirror reflection in daylight. They and ε are means over polarisations. The film is free-standing and has that mean ε, and the sunlight is AM1.5G. The sphere is far smaller than the wavelength, and a value for a range is a mean over photon energy.", "These are the figures of the magnetic order that is given, and can change much with that order. The plasma energy and colour can be far off if the moments are false.", "The lowest plasmon is taken as the first energy at which ε₁ rises through zero with an ε₂ under 2, or under 5 if that zero is sharp. The strongest peak of energy loss can lie far higher. Over 8 eV ε₁ often grazes zero, so the plasmon can be many eV wide, and another zero could have counted. Its energy hasn't been tested against measurement.", "The remaining notes are on the crystal's structure and ground state.", "r²SCAN puts the magnetic metals Cr, Fe and Co too low in energy beside many of their compounds, so one that has been made can seem unstable, most of all where that element is among its competing phases.", "r²SCAN can give a metal moments that are too large, or that the real one lacks, and can choose the wrong order."], "structure": {"cell": {"a": 3.156, "b": 6.39, "c": 8.307}, "sites": [["Hf", "2a", 0, 0, 0], ["Co", "2d", 0.5, 0, 0.5], ["Co", "8l", 0, 0.1918, 0.3466], ["B", "4j", 0.5, 0, 0.2481]], "relaxed_in": "r²SCAN", "starting_structure": "a calculated one from the Alexandria database"}, "values": {"unscreened_plasma_energy_of_free_electrons_eV": 3.49, "least_unscreened_plasma_energy_over_polarisations_eV": 2.97, "polarisation_of_plasmon_and_onset": "along b", "lowest_plasmon_eV": 20.1, "interband_onset_eV": null, "reflectance_percent": {"450 nm": 57, "550 nm": 57, "633 nm": 58, "650 nm": 58}, "permittivity_at_633_nm": {"ε1": -0.39, "ε2": 24}, "interband_ε2": {"0.5 eV": 94, "0.75 eV": 67, "1 eV": 51, "1.25 eV": 34, "1.5 eV": 27, "2 eV": 23, "3 eV": 16, "5 eV": 8.1}, "plasmonic_quality_−ε1/ε2_at_633_nm": 0.02, "colour_CIELAB": {"L*": 80, "a*": 0, "b*": 0, "C*": 0}, "sunlight_absorbed_by_an_opaque_piece_percent": 38, "daylight_through_a_10_nm_film_percent": 19, "width_of_hyperbolic_range_eV": 0.0, "absorption_of_a_small_sphere_in_water_um2_per_um3": {"400 to 700 nm": 13, "700 to 1350 nm": 4.5}, "mean_interband_ε2_from_800_to_2500_nm": 51}, "ground_state": {"method": "r²SCAN", "program": "dft", "energy_above_hull_meV_per_atom": 158, "magnetic_order": "ferromagnetic"}, "notes_on_the_results": {"notes": ["The free electrons' plasma energy is 3.49 eV (3.6 along a, 3.8 along b and 3.0 along c). The plasmon is given for light polarised along b, where the crystal conducts best. That polarisation's ε₁ first rises through zero at 10.09 eV, but with an ε₂ of 2.8 that is too damped to count as a plasmon. With such a loss a zero counts only if its width is under a fifth of its energy, and this one's width is 5.24 eV. The lowest zero that is sharp, or has little loss, is the plasmon at 20.10 eV.", "For light polarised along b, the ε₂ of the transitions between bands is already over 1 at 0.3 eV, the lowest energy that is looked at, so no onset is given. A clear window, in which it stays under 1 just above the plasmon, is looked for only where the plasmon lies under 5 eV.", "At 633 nm, by axis, ε is 6.7 + 26i along a, −4.7 + 23i along b and −3.2 + 23i along c. Depending on the polarisation, it reflects 54% along a, 60% along b and 59% along c, a contrast of 5 points by the unrounded values.", "The absorption of a small sphere of it in water has no strong, clear peak between 0.5 and 5 eV, but rises to 62 μm² per μm³ by 5 eV. The sphere's plasmon needs ε₁ near −3.5 and a small ε₂.", "From 1.36 eV to 2.39 eV, ε₁ is negative for one polarisation and positive for another, and that is the widest of several such stretches. But to count as hyperbolic it has to be larger in size than ε₂ in both, and no such range is 0.05 eV wide. Within that stretch it comes nearest at 1.58 eV, where ε is 6.6 + 23i along a, −7.5 + 26i along b and −5.9 + 30i along c."]}, "run_times": {"this_property": ["r²SCAN single point with independent-particle optics (8 atoms, 1,152 k-points, 121 bands, k·p interpolation between the k-points, spin-polarised): 79 s on 16 vCPUs (Intel Xeon)."]}}